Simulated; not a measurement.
{"formula": "RhSbS3", "space_group": "Pnma", "property": "Mössbauer parameters", "of": {"nucleus": "121Sb"}, "method": {"name": "r²SCAN", "program": "dft", "known_error": "In our tests its isomer shifts missed 16 measured ones by 0.5 mm/s on average, and its quadrupole couplings missed 83 measured ones of various elements, three of them Sb's, by 10% in the median."}, "notes": ["The parameters are for atoms at rest. Velocities are for the γ ray of 37.13 keV. The coupling is eQVzz, for the ground level's tabulated quadrupole moment Q of −543 mb (Stone, IAEA, INDC(NDS)-0833, 2021).", "The isomer shift is against InSb, from the density at the nucleus by a straight line that is fitted to the measured shifts of 16 sites. In our tests that line put InSb itself at +0.47 mm/s, and not at zero. How well it ranks similar crystals hasn't been tested.", "Spin–orbit coupling is left out, which can move the gradients at and beside Sb. In our tests it moved some heavy elements' by next to nothing, and Bi's in Bi₂Se₃ by over half."], "caution": "The crystal's structure or ground state is in some doubt; see the notes after the results.", "values": {"sites": {"Sb": {"isomer_shift_mm_per_s": -5.41, "quadrupole_coupling_mm_per_s": 10.84, "Vzz_1e21_V_per_m2": -24.7, "asymmetry": 0.14, "Vzz_axis": "at 54° to its shortest bond (to S)"}}}, "structure": {"cell": {"a": 8.754, "b": 3.666, "c": 12.498}, "sites": [["Rh", "4c", 0.1637, 0.25, 0.048], ["Sb", "4c", 0.0108, 0.25, 0.6697], ["S", "4c", 0.1745, 0.25, 0.4948], ["S", "4c", 0.2989, 0.25, 0.2109], ["S", "4c", 0.4952, 0.25, 0.6014]], "relaxed_in": "r²SCAN", "starting_structure": "a calculated one from the Alexandria database"}, "ground_state": {"method": "r²SCAN", "program": "dft", "energy_above_hull_meV_per_atom": 12, "magnetic_order": "none"}, "notes_on_the_results": {"notes": ["By Löwdin's projections, Sb's valence shell holds 1.85 s and 2.43 p electrons, of which the p orbital along the axis of Vzz holds 0.94 electrons, and the two across it 0.74 each on average. These counts move charge from anions to cations, so they compare only between sites with like neighbours, and to about 0.03 electron. In our tests such counts followed large changes of a gradient, but not always those of about 10%. In a few test crystals an s electron was worth about −19 mm/s of shift, and a p electron +1.", "The remaining notes are on the crystal's structure and ground state.", "Without spin–orbit coupling, a narrow gap in r²SCAN of a compound of Sb, Te, Hg or Tl can be too wide as well as too narrow."]}, "run_times": {"this_property": ["r²SCAN single point with electric field gradients (20 atoms, 96 k-points): 21 s on 4 vCPUs (AMD EPYC).", "r²SCAN single point (20 atoms, 96 k-points): 36 s on 4 vCPUs (AMD EPYC).", "Together these used 3.8 vCPU-minutes."]}}